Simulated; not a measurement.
{"formula": "TmCo2B2C", "space_group": "I4/mmm", "property": "phonon-limited electrical resistivity", "method": {"name": "An attempt at harmonic phonons and their coupling to each spin's electrons by linear response in PBEsol, without spin–orbit coupling", "program": "our DFT code", "known_error": "It leaves out magnons and disorder of the spins, and in our tests it gave 0.24 to 0.79 times the measured resistivities of seven magnets that are ordered at 300 K, and Fe's current a polarisation of 21%, against 77% measured in a film (arXiv:2412.20531), but no crystal in those tests has 4f moments."}, "notes": ["It's in PBEsol since we don't run r²SCAN's linear response on magnets.", "The remaining notes are on the crystal's structure and ground state.", "Tm is calculated as trivalent, with its 4f electrons held in the core, so their moment and levels are left out. Its PAW file is pslibrary's, regenerated with an added f projector that was set by agreement with VASP.", "r²SCAN puts the magnetic metals Cr, Fe and Co too low in energy beside many of their compounds, so one that has been made can seem unstable, most of all where that element is among its competing phases.", "r²SCAN can give a metal moments that are too large, or that the real one lacks, and can choose the wrong order."], "structure": {"cell": {"a": 3.442, "c": 10.607}, "sites": [["Tm", "2a", 0, 0, 0], ["Co", "4d", 0, 0.5, 0.25], ["B", "4e", 0, 0, 0.3588], ["C", "2b", 0, 0, 0.5]], "relaxed_in": "r²SCAN", "starting_structure": "a calculated one from the Materials Project"}, "values": {"resistivity_300K_microohm_cm": null}, "ground_state": {"method": "r²SCAN", "program": "our DFT code", "energy_above_hull_meV_per_atom": 22, "magnetic_order_without_4f_moments": "antiferromagnetic"}, "notes_on_the_results": {"notes": ["No value is given. PBEsol loses its moments, so the response would be of another state than the ground state's. Either state may be the real one."]}, "run_times": {"this_property": ["Our DFT code, PBEsol single point, 2 runs (12 atoms, spin-polarised): 10 s (100 k-points) and 44 s (726 k-points) on 4 vCPUs (Intel Xeon).", "Our DFT code, PBEsol relaxation (12 atoms, 288 k-points, spin-polarised, 8 steps): 36 s on 16 vCPUs (Intel Xeon).", "Together these used 13 vCPU-minutes."]}}